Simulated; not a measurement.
{"formula": "Ba3Ni2Ga9", "space_group": "Immm", "property": "Bader charges", "method": {"name": "r²SCAN, with Bader's analysis of the density", "program": "our DFT code", "known_error": "In our tests on over 100 crystals, our DFT code's and VASP's mean charges of an element differed by 0.01 e in the median, and by about 0.3 e at most, in perchlorates, where our DFT code's match a calculation with all the electrons."}, "notes": ["Sites are numbered by element in the order of the structure's list, and are given only where an element's atoms differ by 0.05 e or more.", "A Bader charge is not an oxidation state: in a salt it's usually smaller, and in an alloy it also counts how the atoms share the space.", "Our own script averages the atoms' charges, and gives any maximum of the density on a bond between two like atoms of a non-metal or metalloid to those atoms.", "Electrons between the atoms, as in an electride, count as an atom's unless the density has a maximum there."], "structure": {"cell": {"a": 4.245, "b": 11.681, "c": 12.355}, "sites": [["Ba", "2a", 0, 0, 0], ["Ba", "4i", 0, 0, 0.2935], ["Ni", "4h", 0, 0.2168, 0.5], ["Ga", "2d", 0.5, 0, 0.5], ["Ga", "8l", 0, 0.2988, 0.1084], ["Ga", "8l", 0, 0.3157, 0.329]], "relaxed_in": "r²SCAN", "starting_structure": "a calculated one from the Alexandria database"}, "values": {"mean_charges_e": {"Ba": 1.15, "Ni": -0.43, "Ga": -0.29}, "charges_of_unlike_sites_e": {"Ba1": 1.21, "Ba2": 1.13, "Ga1": -0.36, "Ga2": -0.18, "Ga3": -0.38}, "mean_basin_volumes_Å3": {"Ba": 27.0, "Ni": 16.8, "Ga": 21.3}}, "ground_state": {"method": "r²SCAN", "program": "our DFT code", "energy_above_hull_meV_per_atom": 112, "magnetic_order": "none"}, "run_times": {"this_property": ["Our DFT code, r²SCAN single point with Bader charges (14 atoms, 288 k-points): 19 s on 16 vCPUs (AMD EPYC)."]}}